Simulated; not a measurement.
{"formula": "Cs4Ag3F10", "space_group": "I4/mmm", "property": "magnetocrystalline anisotropy and orbital moments", "method": {"name": "r²SCAN with spin–orbit coupling, by second variation with a local stand-in for r²SCAN's exchange–correlation kernel in the spins' response", "program": "dft", "known_error": "On 20 ferromagnetic metals in our tests, given their measured structures and orders, it had the measured easy direction for 15 and the anisotropy constant within a factor of two for 10, but another order can reverse its sign."}, "notes": ["These values belong to the calculated collinear order, which may well not be the real one, and another order would have others.", "The finest k-mesh has 1,152 points, with 175 empty bands and a smearing of 0.1 eV.", "An element's sites are numbered as they come in the structure.", "The remaining notes are on the crystal's structure and ground state.", "Without a U, r²SCAN can turn an insulating oxide or halide with moments into a metal.", "r²SCAN can give a metal moments that are too large, or that the real one lacks, and can choose the wrong order."], "caution": "The crystal's structure or ground state is in some doubt; see the notes after the results.", "structure": {"cell": {"a": 4.452, "c": 32.085}, "sites": [["Cs", "4e", 0, 0, 0.298], ["Cs", "4e", 0, 0, 0.4322], ["Ag", "2a", 0, 0, 0], ["Ag", "4e", 0, 0, 0.1366], ["F", "4c", 0, 0.5, 0], ["F", "4e", 0, 0, 0.0694], ["F", "4e", 0, 0, 0.2041], ["F", "8g", 0, 0.5, 0.1367]], "relaxed_in": "r²SCAN", "starting_structure": "a calculated one from the Alexandria database"}, "values": {"anisotropy_constant_MJ_per_m3": null}, "ground_state": {"method": "r²SCAN", "program": "dft", "energy_above_hull_meV_per_atom": 12, "magnetic_order": "ferromagnetic", "kind_of_order_is_decided_in_this_method": false}, "notes_on_the_results": {"notes": ["None of the figures below is given as a value, since it is an oxide or a halide that comes out as a metal, which is often false and then spoils the anisotropy.", "Spin–orbit coupling is added to the collinear state by second variation. In r²SCAN the spin moments within atomic spheres are Ag1 −0.17, Ag2 0.39, F1 −0.04, F2 0.03, F3 0.08, F4 0.09 μB.", "The easy axis comes out as c. Spins at right angles to it, along a, cost 0.164 meV per magnetic atom more, so K = 0.166 MJ/m³, to within about 0.004 from the k-points and their smearing.", "Orbital moments within atomic spheres, in second variation, with the spins along c and then along a, and positive where parallel to the atom's spin: Ag1 0.031 and 0.035; Ag2 0.052 and 0.081; F1 −0.002 and −0.001; F3 0.000 and −0.004; F4 −0.003 and −0.002 μB.", "The remaining notes are on the crystal's structure and ground state.", "Learned potentials relaxed some other structures of this formula and put them higher, and DFT didn't calculate them, so one may still be lower.", "The magnetic order is undecided, since the lowest states are too close to rank with confidence."]}, "run_times": {"this_property": ["r²SCAN single point with force-theorem magnetic anisotropy, 2 runs (17 atoms, 144 k-points, spin-polarised): 86 s (1,152-point k-mesh for the non-self-consistent bands) and 1.8 min on 16 vCPUs.", "pymatgen, Ewald sums of magnetic dipoles: 1 s on 4 vCPUs (AMD EPYC).", "Together these used 51 vCPU-minutes."]}}